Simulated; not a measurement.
{"formula": "Zn3InAlSe6", "space_group": "R3", "property": "Seebeck coefficient against doping and temperature", "of": {"carriers": "holes"}, "method": {"name": "Boltzmann equation at a constant relaxation time, on r²SCAN's bands with spin–orbit coupling and without rVV10", "program": "The DFT code and BoltzTraP2 26.3.1", "known_error": "In our only tests with gaps over 1 eV in r²SCAN, on three oxides and TiCoSb, whose gaps reach 2.2 eV, it fell short of all 14 measured coefficients, typically by a third."}, "notes": ["BoltzTraP2 interpolated the bands from 104 k-points that symmetry leaves distinct, and misses further points near the edges by about 1 meV.", "Each mass is that of one parabolic band with as many holes and the same conductivity or Seebeck coefficient.", "The values without an axis are for grains of all orientations side by side.", "While one sign of carrier conducts, the coefficient depends on how the relaxation time changes with energy, and not on its length. The second set of values has scattering in proportion to the density of states, which in doped crystals missed measurements by more, nearly always falling short, and sometimes had the wrong sign.", "The highest power factor is sought among the dopings of 10¹⁷ to 10²¹ per cm³ that give the coefficient the carriers' own sign, and leave the Fermi level within 0.5 eV of the gap.", "Doping only moves the Fermi level in the static crystal's bands, which is crude at 10²¹ per cm³. Phonon drag and polarons are left out, and whether the crystal can be so doped or so heated isn't calculated.", "The remaining notes are on the crystal's structure and ground state.", "The gap in r²SCAN+rVV10 is typically 20 to 30% too narrow, by our tests."], "structure": {"cell": {"a": 6.89, "c": 19.522}, "sites": [["Zn", "9b", 0.0061, 0.3109, 0], ["In", "3a", 0, 0, 0.5004], ["Al", "3a", 0, 0, 0.1647], ["Se", "3a", 0, 0, 0.2904], ["Se", "3a", 0, 0, 0.6331], ["Se", "3a", 0, 0, 0.9451], ["Se", "9b", 0.0075, 0.3601, 0.4586]], "relaxed_in": "r²SCAN+rVV10", "starting_structure": "a calculated one, made by putting other elements into a structure from the Materials Project or the Crystallography Open Database and relaxing it with the learned potential PET-OMat"}, "values": {"net_doping_per_cm3": [1e+18, 1e+19, 1e+20, 1e+21], "seebeck_coefficient_microvolt_per_K": {"300 K": [491, 297, 130, 45], "600 K": [603, 406, 221, 90], "900 K": [673, 476, 284, 127]}, "seebeck_coefficient_with_scattering_by_density_of_states_microvolt_per_K": {"300 K": [419, 227, 74, 7], "600 K": [525, 328, 146, 25], "900 K": [588, 391, 200, 52]}, "seebeck_coefficient_by_axis_microvolt_per_K": {"a": {"300 K": [523, 330, 162, 51], "600 K": [642, 444, 255, 102], "900 K": [706, 508, 314, 144]}, "c": {"300 K": [482, 287, 118, 40], "600 K": [586, 389, 203, 80], "900 K": [654, 456, 265, 113]}}, "conductivity_over_relaxation_time_1e18_per_ohm_m_s": {"300 K": [0.037, 0.37, 3.1, 21], "600 K": [0.029, 0.29, 2.7, 20], "900 K": [0.024, 0.24, 2.3, 18]}, "conductivity_over_relaxation_time_by_axis_1e18_per_ohm_m_s": {"a": {"300 K": [0.013, 0.13, 1.3, 14], "600 K": [0.014, 0.14, 1.4, 13], "900 K": [0.013, 0.13, 1.3, 13]}, "c": {"300 K": [0.086, 0.84, 6.8, 35], "600 K": [0.06, 0.59, 5.3, 33], "900 K": [0.046, 0.45, 4.3, 30]}}, "fermi_level_below_the_valence_band_top_eV": {"300 K": [-0.08, -0.02, 0.06, 0.25], "600 K": [-0.23, -0.11, 0.02, 0.23], "900 K": [-0.41, -0.23, -0.05, 0.2]}, "conductivity_mass_in_electron_masses": {"300 K": [0.75, 0.77, 0.9, 1.3], "600 K": [0.97, 0.98, 1.0, 1.4], "900 K": [1.2, 1.2, 1.2, 1.5]}, "seebeck_mass_in_electron_masses": {"300 K": [0.98, 1.0, 1.1, 1.5], "600 K": [1.2, 1.2, 1.2, 1.6], "900 K": [1.3, 1.3, 1.4, 1.6]}, "highest_power_factor_over_relaxation_time_1e10_W_per_m_K2_s": {"300 K": 5.3, "600 K": 17, "900 K": 30}, "doping_at_that_power_factor_per_cm3": {"300 K": 9e+19, "600 K": 5e+20, "900 K": 9e+20}, "seebeck_coefficient_at_that_power_factor_microvolt_per_K": {"300 K": 135, "600 K": 117, "900 K": 135}, "gap_of_these_bands_eV": 1.81}, "ground_state": {"method": "r²SCAN+rVV10", "program": "dft", "energy_above_hull_meV_per_atom": 20, "magnetic_order": "none"}, "notes_on_the_results": {"notes": ["The bands have a gap of 1.81 eV, against a gap of 1.89 eV without spin–orbit coupling.", "Within 0.3 eV of their top, the valence bands have maxima at Γ (one valley) and at Γ (one valley, 0.11 eV lower)."]}, "run_times": {"this_property": ["r²SCAN single point, 2 runs (11 atoms): 14 s (50 k-points) and 25 s (196 k-points) on 4 vCPUs (AMD EPYC).", "r²SCAN single point with band energies, 3 runs (11 atoms, 50 k-points): from 12 s (bands at 3 k-points) to 21 s (bands at 40 k-points) on 4 vCPUs (AMD EPYC), summing to 50 s.", "r²SCAN+SOC single point with band energies, 3 runs (11 atoms, 50 k-points): from 18 s (bands at 27 k-points) to 37 s (bands at 70 k-points) on 16 vCPUs (AMD EPYC), summing to 80 s.", "BoltzTraP2, band interpolation and Boltzmann transport (11 atoms, 14 bands, 104 irreducible k-points): 8 s on 4 vCPUs (AMD EPYC).", "BoltzTraP2, band interpolation and search for valleys (11 atoms, 14 bands, 104 irreducible k-points): 3 s on 4 vCPUs (Intel Xeon).", "Together these used 28 vCPU-minutes."]}}